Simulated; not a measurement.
{"formula": "YbO", "space_group": "Fm-3m", "property": "orbital make-up of the electronic states", "method": {"name": "r²SCAN, with Löwdin's projections of the states", "program": "our DFT code", "known_error": "In our tests on 61 crystals, our DFT code and VASP agreed within 0.05 eV on a centre and 1 point on a share nine times in ten, but another choice of orbitals often changes a share by 10 to 60% of itself, and typically moves a centre by 0.1 eV, or by 0.3 for an early metal's d and 0.7 for a metal's p."}, "notes": ["Our DFT code projects the states on free atoms' orbitals, made orthogonal by Löwdin's method, and our own script averages over energy, so counts and shares are approximate.", "A shell's centre is the mean energy of the middle 80% of its filled states, over all its element's atoms, and its marks are the means around their 10% and 90% points. Its count includes its share of the bonds, so a formally empty shell has one too.", "What a shell has below the lowest energy that is counted, as in the 2s bands of N, O and F, is left out, so its count can be short.", "Energies are from the Fermi level, and states are counted down to −12 eV. A shell may have gaps between its marks, so its centre is a mean and needn't be a level. Weight in a distant band can pull a mark far out, and the centre too.", "Densities of states are of both spins, and are converged to about 5%, except beside narrow peaks and in dips. Those at the Fermi level are averaged over about 0.1 eV, so beside a steep edge they take in its tail.", "Most metals' empty p shells aren't projected on, so their neighbours' counts and shares take in part of that weight.", "The d shell of Yb is wide enough to take in part of the neighbours' states, so its weight in the filled states and at the Fermi level can be too high.", "These states are calculated without spin–orbit coupling, which would split Yb 4f.", "The remaining notes are on the crystal's structure and ground state.", "r²SCAN binds trivalent Yb too weakly, by about 0.6 eV for each Yb atom beyond its usual error, and divalent YbCl₂ by 0.4, in our tests against measurement."], "caution": "Some of these results are doubtful; see the notes after them.", "values": {"filled_shells": {"Yb 5d": {"electrons_per_atom": 1.1, "centre_eV": -4.96, "lower_mark_eV": -7.1, "upper_mark_eV": -0.5}, "Yb 4f": {"electrons_per_atom": 13.7, "centre_eV": -0.31, "lower_mark_eV": -0.5, "upper_mark_eV": -0.2}, "O 2p": {"electrons_per_atom": 4.8, "centre_eV": -5.88, "lower_mark_eV": -6.9, "upper_mark_eV": -5.3}}, "states_at_the_fermi_level_per_eV_per_atom": 0.51, "mean_states_per_eV_per_atom_in_ranges_from_the_fermi_level": {"−1.5 to 0 eV": 4.67, "−0.3 to 0 eV": 11.1, "0 to 0.3 eV": 0.15, "0 to 1.5 eV": 0.2}, "shares_at_the_fermi_level_percent": {"Yb 4f": 94, "O 2p": 3, "Yb 5d": 2}, "states_at_the_fermi_level_per_eV_per_atom_of_its_element": {"Yb 5d": 0.02, "Yb 4f": 0.96, "O 2p": 0.034}}, "structure": {"cell": {"a": 4.771}, "sites": [["Yb", "4a", 0, 0, 0], ["O", "4b", 0.5, 0.5, 0.5]], "relaxed_in": "r²SCAN", "starting_structure": "a measured one from the Crystallography Open Database"}, "ground_state": {"method": "r²SCAN", "program": "our DFT code", "energy_above_hull_meV_per_atom": 0, "magnetic_order": "none"}, "notes_on_the_results": {"notes": ["Averaged over about 0.1 eV, the curve that gives the ranges' means has 1.321 at its own Fermi level, so the figures at the Fermi level depend much on how the states are smeared and sampled.", "Within 1.5 eV of the Fermi level the density of states, per eV and atom and averaged over about 0.1 eV, is highest (19.73) at −0.30 eV. It stays above half of that from −0.47 to −0.12 eV. Unaveraged, it is under 0.002, as in a gap or a very light band, from about −4.96 to −0.86 eV.", "The remaining notes are on the crystal's structure and ground state.", "Its volume ends 5% smaller than in the measured structure from which it began, which is beyond the usual error.", "r²SCAN puts ytterbium's filled 4f states too high, which often closes a gap. In that functional the crystal's electrons nearly fill whole bands, so the real one may well be a semiconductor.", "Spin–orbit coupling takes the ground state's density of states at the Fermi level from 0.51 to 0.26 per eV per atom. So large a change may come from a sharp peak, and is then unreliable."]}, "run_times": {"this_property": ["Our DFT code, r²SCAN single point with density of states (2 atoms, 13×13×13 k-mesh, 24×24×24 k-mesh for the density of states): 6 s on 4 vCPUs (AMD EPYC)."]}}